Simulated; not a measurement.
{"formula": "YCr3O9", "space_group": "P1", "property": "magnetic ordering temperature, exchange couplings and magnons", "method": {"name": "r²SCAN linear response, with a classical Monte Carlo", "program": "The DFT code and UppASD 6.0.2"}, "notes": ["These values belong to the calculated collinear order, which may well not be the real one, and another order would have others.", "The spins are turned slightly, with all the electrons free to relax, and the energy is mapped on E = −Σ J e·e over pairs of unit vectors, so a positive J favours parallel spins.", "The response leaves out the U with which the crystal was relaxed.", "The model leaves out anisotropy, which can hold a collinear order against a small gain.", "The Curie–Weiss temperature is much rougher than an ordering temperature, and can have the wrong sign where couplings compete.", "A coupling's neighbours are the number of such pairs that an atom of its first site has, on average.", "With the same couplings, quantum spins S would have mean-field and Curie–Weiss temperatures (S + 1)/S times as large as these classical ones.", "An element's sites are numbered as they come in the structure.", "The remaining notes are on the crystal's structure and ground state.", "In our tests on oxides, the gap in r²SCAN with a U missed measured ones by 0.5 eV on average, and was about as often too wide as too narrow.", "r²SCAN+U can choose the wrong magnetic order, or give one to a crystal that really has none."], "caution": "Some of these results are doubtful; see the notes after them.", "structure": {"cell": {"a": 5.502, "b": 7.977, "c": 15.593, "alpha": 90.09, "beta": 90.06, "gamma": 89.85}, "sites": [["Y", "1a", 0, 0, 0], ["Y", "1a", 0.0682, 0.5141, 0.7037], ["Y", "1a", 0.5006, 0.5178, 0.2033], ["Y", "1a", 0.5687, 0.0171, 0.4993], ["Cr", "1a", 0.0203, 0.8271, 0.2276], ["Cr", "1a", 0.0336, 0.7595, 0.8508], ["Cr", "1a", 0.0352, 0.2589, 0.8522], ["Cr", "1a", 0.048, 0.3295, 0.4758], ["Cr", "1a", 0.0396, 0.2947, 0.1997], ["Cr", "1a", 0.5322, 0.2946, 0.7033], ["Cr", "1a", 0.5223, 0.6905, 0.9773], ["Cr", "1a", 0.5304, 0.7568, 0.3538], ["Cr", "1a", 0.5397, 0.2572, 0.3495], ["Cr", "1a", 0.5445, 0.8296, 0.7249], ["Cr", "1a", 0.538, 0.2251, 1.0013], ["Cr", "1a", 1.0311, 0.7974, 0.5028], ["O", "1a", 0.0327, 0.1745, 0.116], ["O", "1a", 0.045, 0.6797, 0.5867], ["O", "1a", 0.0401, 0.3461, 0.5795], ["O", "1a", 0.0624, 0.5064, 0.4331], ["O", "1a", 0.0544, 0.5082, 0.8454], ["O", "1a", 0.0776, 0.4837, 0.1628], ["O", "1a", 0.2827, 0.7411, 0.7602], ["O", "1a", 0.2735, 0.2659, 0.7572], ["O", "1a", 0.2938, 0.8005, 0.4495], ["O", "1a", 0.2688, 0.7963, 0.9461], ["O", "1a", 0.2744, 0.2196, 0.9478], ["O", "1a", 0.3024, 0.2237, 0.4443], ["O", "1a", 0.2835, 0.7385, 0.263], ["O", "1a", 0.2937, 0.2678, 0.256], ["O", "1a", 0.4925, 0.4843, 0.6673], ["O", "1a", 0.5067, 0.5122, 0.9356], ["O", "1a", 0.5165, 0.505, 0.3454], ["O", "1a", 0.53, 0.6792, 0.081], ["O", "1a", 0.5288, 0.3436, 0.0856], ["O", "1a", 0.5355, 0.8466, 0.6213], ["O", "1a", 0.5468, 0.1804, 0.6179], ["O", "1a", 0.5538, 0.0052, 0.3575], ["O", "1a", 0.5613, 0.0065, 0.7681], ["O", "1a", 0.5769, 0.0361, 0.0385], ["O", "1a", 0.775, 0.7678, 0.4478], ["O", "1a", 0.7861, 0.2399, 0.4403], ["O", "1a", 0.7979, 0.7225, 0.7557], ["O", "1a", 0.7674, 0.7216, 0.2596], ["O", "1a", 0.7958, 0.2985, 0.7566], ["O", "1a", 0.7757, 0.2987, 0.2526], ["O", "1a", 0.7838, 0.7784, 0.9415], ["O", "1a", 0.7946, 0.2508, 0.9461], ["O", "1a", 0.991, 0.9868, 0.5393], ["O", "1a", 1.0147, 0.0107, 0.8579], ["O", "1a", 1.0057, 0.0052, 0.2693], ["O", "1a", 1.0257, 0.8393, 0.124]], "relaxed_in": "r²SCAN+U (U = 1 eV on Cr)", "starting_structure": "a calculated one from the Materials Project"}, "values": {"curie_temperature_K": null, "mean_field_temperature_K": null, "curie_weiss_temperature_K": -205, "model_keeps_the_order": false, "magnon_bandwidth_meV": null, "mean_spins_with_what_they_induce_μB": {"Cr2": 2.91, "Cr3": 2.91, "Cr8": 2.92, "Cr9": 2.92}, "chief_couplings": [{"pair": "Cr2–Cr3", "distance_Å": 3.99, "neighbours": 2, "spins": "opposed", "J_meV": -27.0}, {"pair": "Cr8–Cr9", "distance_Å": 3.99, "neighbours": 2, "spins": "opposed", "J_meV": -26.7}, {"pair": "Cr2–Cr2", "distance_Å": 5.5, "neighbours": 2, "spins": "parallel", "J_meV": -3.0}, {"pair": "Cr3–Cr3", "distance_Å": 5.5, "neighbours": 2, "spins": "parallel", "J_meV": 1.5}, {"pair": "Cr3–Cr8", "distance_Å": 9.17, "neighbours": 7, "spins": "opposed", "J_meV": {"from": -0.03, "to": 0.0}}]}, "ground_state": {"method": "r²SCAN+U", "program": "dft", "energy_above_hull_meV_per_atom": 114, "magnetic_order": "ferrimagnetic", "kind_of_order_is_decided_in_this_method": null}, "notes_on_the_results": {"notes": ["In this calculation it is an insulator.", "All of one atom's couplings add up to: Cr2 +49.2, Cr3 +58.3, Cr8 +55.4, Cr9 +55.5 meV. In such a sum each counts as positive where it favours this order. The model fades them out between 7 and 14 Å, and each sum is of the faded ones, though the chief couplings are given whole. In the model, parallel spins lie 54 meV per spin above this order, with the structure held.", "Cooled in UppASD, the model ends in a spiral or canted state, 0.79 meV per spin below this order. That gain is 2.8% of the cooled state's energy. In that state the Cr2–Cr2 pairs at 5.50 Å that are parallel in this order have a mean cosine of −1.00, and the Cr3–Cr3 pairs at 5.50 Å that are parallel in this order have a mean cosine of −1.00.", "In a classical Monte Carlo (UppASD) the cooled state orders at 35 K, against 221 K in mean field. Since that state isn't the collinear order that was calculated, neither of its temperatures is given as a value. In one direction its order has next to no stiffness, since its layers or chains are hardly coupled or since couplings cancel, and a lone layer or chain of such spins never quite orders. So the Monte Carlo's figure is only an estimate: the temperature at which the order spreads across the finite sample that was simulated, or across one of its layers. Whether and where the real crystal orders would depend on its anisotropy and on quantum fluctuations, which are left out.", "The response is on a k-mesh of 50 points, with a smearing of 0.05 eV.", "For Cr, Mn, Fe and Ni, r²SCAN's couplings are usually too strong (judging by Alaei et al., arXiv:2504.15764). Classical spins order too low, which partly hides that in the temperature.", "The remaining notes are on the crystal's structure and ground state.", "Whether the kind of order is decided isn't given, since it didn't pass our checks.", "Its opposed Cr moments are equal, as in an antiferromagnet, and it counts as ferrimagnetic only because no symmetry relates their sites."]}, "run_times": {"this_property": ["r²SCAN single point (52 atoms, 24 k-points, spin-polarised, light settings): 51 s on 16 vCPUs (Intel Xeon).", "r²SCAN single point with exchange couplings (52 atoms, 50 k-points, spin-polarised): 30 min on 16 vCPUs (Intel Xeon).", "UppASD, classical Heisenberg Monte Carlo temperature scan with the model's ground state (4 spins and 140 couplings per cell, supercells of some thousands of spins): 3.9 min on 2 vCPUs (AMD EPYC).", "UppASD, classical Heisenberg Monte Carlo temperature scan with the model's ground state, repeated with runs 16 times as long (4 spins and 140 couplings per cell, supercells of some thousands of spins): 18 min on 4 vCPUs (AMD EPYC).", "Together these used 9.6 vCPU-hours."]}}